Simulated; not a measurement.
{"formula": "MgHgSeS", "space_group": "R3m", "property": "electric field gradients and quadrupole couplings", "method": {"name": "r²SCAN+rVV10", "program": "dft", "known_error": "These runs use's own PAW data, which differ from the ground state's."}, "notes": ["The gradients are for atoms at rest. Vzz is the tensor's principal value of largest size. A coupling is the size of eQVzz/h, for the isotope's tabulated quadrupole moment Q (Stone, IAEA, INDC(NDS)-0833, 2021).", "Spin–orbit coupling is left out, which can move the gradients at and beside Hg. In our tests it moved some heavy elements' by next to nothing, and Bi's in Bi₂Se₃ by over half.", "We haven't compared a gradient at Hg with measurement, so the known error doesn't cover it.", "The remaining notes are on the crystal's structure and ground state.", "Without spin–orbit coupling, a narrow gap in r²SCAN+rVV10 of a compound of Sb, Te, Hg or Tl can be too wide as well as too narrow."], "structure": {"cell": {"a": 4.172, "c": 20.421}, "sites": [["Mg", "3a", 0, 0, 0], ["Hg", "3a", 0, 0, 0.4888], ["Se", "3a", 0, 0, 0.8739], ["S", "3a", 0, 0, 0.3639]], "relaxed_in": "r²SCAN+rVV10", "starting_structure": "a calculated one from the Alexandria database"}, "values": {"sites": {"Mg": {"Vzz_1e21_V_per_m2": 0.55, "asymmetry": 0.0, "isotope": "25Mg", "quadrupole_coupling_size_MHz": 2.66, "highest_NQR_line_MHz": 0.798}, "Hg": {"Vzz_1e21_V_per_m2": -3.11, "asymmetry": 0.0, "Vzz_axis": "along c (towards a neighbouring S)", "isotope": "201Hg", "quadrupole_coupling_size_MHz": 29.1, "highest_NQR_line_MHz": 14.5}, "Se": {"Vzz_1e21_V_per_m2": -6.96, "asymmetry": 0.0}, "S": {"Vzz_1e21_V_per_m2": 5.15, "asymmetry": 0.0, "isotope": "33S", "quadrupole_coupling_size_MHz": 8.64, "highest_NQR_line_MHz": 4.32}}}, "ground_state": {"method": "r²SCAN+rVV10", "program": "dft", "energy_above_hull_meV_per_atom": 99, "magnetic_order": "none"}, "run_times": {"this_property": ["r²SCAN+rVV10 single point with electric field gradients (4 atoms, 392 k-points): 7 s on 4 vCPUs (Intel Xeon)."]}}